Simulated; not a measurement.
{"formula": "Sc10C3Sb4", "space_group": "I4/mmm", "property": "orbital make-up of the electronic states", "method": {"name": "r²SCAN, with Löwdin's projections of the states", "program": "our DFT code", "known_error": "In our tests on 61 crystals, our DFT code and VASP agreed within 0.05 eV on a centre and 1 point on a share nine times in ten, but another choice of orbitals often changes a share by 10 to 60% of itself, and typically moves a centre by 0.1 eV, or by 0.3 for an early metal's d and 0.7 for a metal's p."}, "notes": ["Our DFT code projects the states on free atoms' orbitals, made orthogonal by Löwdin's method, and our own script averages over energy, so counts and shares are approximate.", "A shell's centre is the mean energy of the middle 80% of its filled states, over all its element's atoms, and its marks are the means around their 10% and 90% points. Its count includes its share of the bonds, so a formally empty shell has one too.", "Energies are from the Fermi level, and states are counted down to −17 eV. A shell may have gaps between its marks, so its centre is a mean and needn't be a level. Weight in a distant band can pull a mark far out, and the centre too.", "Densities of states are of both spins, and are converged to about 5%, except beside narrow peaks and in dips. Those at the Fermi level are averaged over about 0.1 eV, so beside a steep edge they take in its tail.", "The rest of the states lies in shells that aren't named, such as most elements' outer s, or in no orbital, as between the atoms. Most metals' empty p shells aren't projected on, so their neighbours' counts and shares take in part of that weight.", "The d shell of Sc is wide enough to take in part of the neighbours' states, so its weight in the filled states and at the Fermi level can be too high.", "These states are calculated without spin–orbit coupling, which would split Sb 5p."], "structure": {"cell": {"a": 4.488, "c": 32.809}, "sites": [["Sc", "4c", 0, 0.5, 0], ["Sc", "4e", 0, 0, 0.0689], ["Sc", "4e", 0, 0, 0.2068], ["Sc", "8g", 0, 0.5, 0.1371], ["C", "2a", 0, 0, 0], ["C", "4e", 0, 0, 0.1384], ["Sb", "4e", 0, 0, 0.298], ["Sb", "4e", 0, 0, 0.4314]], "relaxed_in": "r²SCAN", "starting_structure": "a calculated one from the Alexandria database"}, "values": {"filled_shells": {"Sc 3d": {"electrons_per_atom": 1.9, "centre_eV": -2.62, "lower_mark_eV": null, "upper_mark_eV": -0.2}, "C 2p": {"electrons_per_atom": 3.5, "centre_eV": -3.18, "lower_mark_eV": -4.8, "upper_mark_eV": -2.2}, "Sb 5s": {"electrons_per_atom": 1.6, "centre_eV": -10.4, "lower_mark_eV": -11.0, "upper_mark_eV": -9.3}, "Sb 5p": {"electrons_per_atom": 4.0, "centre_eV": -3.71, "lower_mark_eV": -5.1, "upper_mark_eV": -2.6}}, "states_at_the_fermi_level_per_eV_per_atom": 0.71, "mean_states_per_eV_per_atom_in_ranges_from_the_fermi_level": {"−1.5 to 0 eV": 0.25, "−0.3 to 0 eV": 0.58, "0 to 0.3 eV": 0.71, "0 to 1.5 eV": 1.02}, "shares_at_the_fermi_level_percent": {"Sc 3d": 87, "Sb 5p": 3, "C 2p": 2, "the rest": 7}, "states_at_the_fermi_level_per_eV_per_atom_of_its_element": {"Sc 3d": 1.06, "C 2p": 0.087, "Sb 5s": 0.01, "Sb 5p": 0.089}}, "ground_state": {"method": "r²SCAN", "program": "our DFT code", "energy_above_hull_meV_per_atom": 0, "magnetic_order": "none"}, "notes_on_the_results": {"notes": ["Part of Sc 3d lies far down, among the s bands, which pull its lower mark down to −7.3 eV, so that isn't given as a value.", "Within 1.5 eV of the Fermi level the density of states, per eV and atom and averaged over about 0.1 eV, is highest (1.73) at +0.95 eV. It stays above half of that from +0.48 to +1.23 eV. Within 1.5 eV of the Fermi level it is lowest (0.041) at −1.20 eV."]}, "run_times": {"this_property": ["Our DFT code, r²SCAN single point with density of states (17 atoms, 8×8×8 k-mesh, 15×15×15 k-mesh for the density of states): 67 s on 16 vCPUs (AMD EPYC)."]}}